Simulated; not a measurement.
{"formula": "Cs(NH3)NH2", "space_group": "Pnma", "property": "Seebeck coefficient against doping and temperature", "of": {"carriers": "electrons"}, "method": {"name": "Boltzmann equation at a constant relaxation time, on r²SCAN's bands with spin–orbit coupling", "program": "The DFT code and BoltzTraP2 26.3.1", "known_error": "In our only tests with gaps over 1 eV in r²SCAN, on three oxides and TiCoSb, whose gaps reach 2.2 eV, it fell short of all 14 measured coefficients, typically by a third. Our checks add no k-points between the lines that a note describes, so a value can occasionally be off by several times what they show, above all where many bands cross near an edge, as in a supercell."}, "notes": ["Each mass is that of one parabolic band with as many electrons and the same conductivity or Seebeck coefficient.", "The values without an axis are for grains of all orientations side by side.", "While one sign of carrier conducts, the coefficient depends on how the relaxation time changes with energy, and not on its length. The second set of values has scattering in proportion to the density of states, which in doped crystals missed measurements by more, nearly always falling short, and sometimes had the wrong sign.", "The highest power factor is sought among the dopings of 10¹⁷ to 10²¹ per cm³ that give the coefficient the carriers' own sign, and leave the Fermi level within 0.5 eV of the gap.", "Doping only moves the Fermi level in the static crystal's bands, which is crude at 10²¹ per cm³. Phonon drag and polarons are left out, and whether the crystal can be so doped or so heated isn't calculated.", "The remaining notes are on the crystal's structure and ground state.", "The gap in r²SCAN is typically 20 to 30% too narrow, by our tests."], "caution": "The crystal's structure or ground state is in some doubt; see the notes after the results.", "values": {"net_doping_per_cm3": [1e+18, 1e+19, 1e+20, 1e+21], "seebeck_coefficient_microvolt_per_K": {"300 K": [-385, -196, -60, null], "600 K": [-475, -280, -111, null], "900 K": [-529, -332, -152, null]}, "seebeck_coefficient_with_scattering_by_density_of_states_microvolt_per_K": {"300 K": [-340, -156, -37, null], "600 K": [-427, -234, -75, null], "900 K": [-479, -283, -109, null]}, "seebeck_coefficient_by_axis_microvolt_per_K": {"a": {"300 K": [-386, -196, -60, null], "600 K": [-476, -282, -113, null], "900 K": [-531, -335, -155, null]}, "b": {"300 K": [-384, -195, -59, null], "600 K": [-474, -279, -110, null], "900 K": [-527, -331, -150, null]}, "c": {"300 K": [-385, null, -60, null], "600 K": [-475, -280, -111, null], "900 K": [-528, -332, -151, null]}}, "conductivity_over_relaxation_time_1e18_per_ohm_m_s": {"300 K": [0.065, 0.64, 6.1, null], "600 K": [0.063, 0.62, 6.0, null], "900 K": [0.061, 0.6, 5.8, null]}, "conductivity_over_relaxation_time_by_axis_1e18_per_ohm_m_s": {"a": {"300 K": [0.068, 0.67, 6.5, null], "600 K": [0.066, 0.66, 6.4, null], "900 K": [0.064, 0.64, 6.3, null]}, "b": {"300 K": [0.068, 0.68, 6.3, null], "600 K": [0.066, 0.65, 6.2, null], "900 K": [0.063, 0.63, 6.0, null]}, "c": {"300 K": [0.058, null, 5.4, null], "600 K": [0.056, 0.56, 5.3, null], "900 K": [0.054, 0.54, 5.2, null]}}, "fermi_level_above_the_conduction_band_bottom_eV": {"300 K": [-0.05, 0.02, 0.17, null], "600 K": [-0.16, -0.03, 0.16, null], "900 K": [-0.28, -0.1, 0.14, null]}, "conductivity_mass_in_electron_masses": {"300 K": [0.44, 0.44, 0.46, null], "600 K": [0.45, 0.45, 0.47, null], "900 K": [0.46, 0.47, 0.48, null]}, "seebeck_mass_in_electron_masses": {"300 K": [0.43, 0.43, 0.44, null], "600 K": [0.43, 0.43, 0.44, null], "900 K": [0.44, 0.44, 0.45, null]}, "highest_power_factor_over_relaxation_time_1e10_W_per_m_K2_s": {"300 K": 2.7, "600 K": 7.5, "900 K": 14}, "doping_at_that_power_factor_per_cm3": {"300 K": 3e+19, "600 K": 7e+19, "900 K": 1e+20}, "seebeck_coefficient_at_that_power_factor_microvolt_per_K": {"300 K": -131, "600 K": -133, "900 K": -134}, "gap_of_these_bands_eV": 2.81}, "structure": {"cell": {"a": 7.015, "b": 5.636, "c": 9.813}, "sites": [["Cs", "4c", 0.2047, 0.25, 0.0541], ["N", "4c", 0.1217, 0.25, 0.3695], ["N", "4c", 0.387, 0.25, 0.7231], ["H", "4c", 0.1164, 0.25, 0.4738], ["H", "4c", 0.2426, 0.25, 0.7121], ["H", "4c", 0.2658, 0.25, 0.3522], ["H", "8d", 0.0882, 0.6009, 0.282]], "relaxed_in": "r²SCAN", "starting_structure": "a calculated one from the Materials Project"}, "ground_state": {"method": "r²SCAN", "program": "dft", "energy_above_hull_meV_per_atom": 15, "magnetic_order": "none"}, "notes_on_the_results": {"notes": ["The bands have a gap of 2.81 eV, against a gap of 2.81 eV without spin–orbit coupling.", "Within 0.3 eV of their bottom, the conduction bands have minima at Γ (one valley).", "The sums count the calculated bands' states within 1.2 eV of the band edges, with BoltzTraP2's limit on the Fermi function's argument (fd._FD_XMAX) set to 60. For the second set, our script finds the mean squared velocity at each energy in bins of 0.005 meV, on up to eight randomly shifted k-meshes.", "BoltzTraP2 interpolated the bands from 289 k-points that symmetry leaves distinct, and misses further points near the edges by about 1 meV. The crystal's lattice planes lie up to 9.8 Å apart, so each k-point near a band edge was put on a line of 12 across the zone, at right angles to those planes. As a check, the sums were repeated with lines of half as many, and with a Fourier series that is smoother from one line to the next, each time with other random shifts. That changes the given tables of Seebeck coefficients and conductivities by 5% or less, with a coefficient's size taken as at least 86 μV/K and at most 500. Any that it changes by over 5%, or doesn't give, is null, as is an axis's coefficient wherever its conductivity is. So is any mass or power factor that rests on one, or itself changes by over 10%, or whose best doping isn't settled.", "A Seebeck coefficient is also null where the Fermi level would lie over 0.5 eV beyond the gap, which wasn't calculated.", "The remaining notes are on the crystal's structure and ground state.", "The crystal lies 15 meV per atom above another structure of this formula, one from the Materials Project in space group Pnma too but with its atoms arranged differently."]}, "run_times": {"this_property": ["r²SCAN+SOC single point with band energies, 3 runs (32 atoms, 24 k-points): from 30 s (bands at 28 k-points) to 57 s (bands at 80 k-points) on 16 vCPUs (Intel Xeon), summing to 2.1 min.", "r²SCAN+SOC single point with band energies (32 atoms, 24 k-points, bands at 188 k-points): 2.5 min on 16 vCPUs (Intel Xeon).", "BoltzTraP2, band interpolation and Boltzmann transport, 3 runs (32 atoms, 6 bands): from 9 s (289 irreducible k-points) to 12 s (190 irreducible k-points) on 4 vCPUs (AMD EPYC), summing to 33 s.", "BoltzTraP2, band interpolation and search for valleys (32 atoms, 6 bands, 107 irreducible k-points): 2 s on 4 vCPUs (Intel Xeon).", "Together these used 76 vCPU-minutes."]}}